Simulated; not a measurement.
{"formula": "Ni2SnSe3", "space_group": "P-3m1", "property": "magnetic ground state among collinear orders", "method": {"name": "r²SCAN", "program": "dft", "known_error": "On metals of V to Ni other than oxides and halides in our tests, it told rightly whether a magnet has a net moment or is an antiferromagnet in 82 of 96, made strong magnets' net moments 14% too large on average, and gave moments to 13 of 22 that have no magnetic order. Its competing phases and elements may have used any of our builds. Put on one zero, their energies agreed within 0.13 meV per atom in nine of ten, but about one magnetic run in fifty ended in another state."}, "notes": ["The moments are spins alone, and a site's is that within a sphere whose radius is about 0.4 of its atom's shortest bond.", "A label such as Ni1 counts that element's sites, in the structure's order.", "The values with spin–orbit coupling rest on a further run, with no atom moved and the spins started along c. All the others leave it out.", "Plain r²SCAN's moments in the antiferromagnetic metals that we tested were about right where the measured ones are large, but 1 to 2 μB too high where those are about 2 μB or less. Plain r²SCAN also gives moments, small or large, to many metals that have no magnetic order.", "Without a U, r²SCAN can turn an insulating sulfide or selenide with moments into a metal, as r²SCAN did GaV₄S₈ in our tests, though most such metals had no gap in HSE06 either."], "caution": "Some of these results are doubtful; see the notes after them.", "structure": {"cell": {"a": 7.2, "c": 5.154}, "sites": [["Ni", "1a", 0, 0, 0], ["Ni", "3e", 0.5, 0, 0], ["Sn", "2d", "1/3", "2/3", 0.3456], ["Se", "6i", 0.1752, 0.8248, 0.7662]], "relaxed_in": "r²SCAN", "starting_structure": "a calculated one from the Alexandria database"}, "values": {"magnetic_order": "antiferromagnetic", "kind_of_order_is_decided_in_this_method": true, "net_moment_μB_per_formula_unit": 0.0, "site_moments_μB": {"Ni1": [1.13, -1.13], "Ni2": [0.04, -0.04, 0.0]}, "with_spin_orbit": {"sizes_of_spin_moments_μB": {"Ni": {"from": 0.0, "to": 1.12}}}, "without_it_on_the_same_k_points": {"sizes_of_spin_moments_μB": {"Ni": {"from": 0.0, "to": 1.13}}}, "list_of_orders": [{"order": "the ground state's order (spins opposed in none of the Ni1–Ni1 pairs at 5.13 Å and 2/3 at 7.21 Å)", "energy_meV_per_magnetic_atom": -1.0}, {"order": "parallel spins", "energy_meV_per_magnetic_atom": 0}, {"order": "spins opposed in all of the Ni1–Ni1 pairs at 5.13 Å and 2/3 at 7.21 Å", "energy_meV_per_magnetic_atom": 0.0}, {"order": "spins opposed in all of the Ni1–Ni1 pairs at 5.13 Å and 1/3 at 7.21 Å", "energy_meV_per_magnetic_atom": 6.4}]}, "ground_state": {"method": "r²SCAN", "program": "dft", "energy_above_hull_meV_per_atom": 37}, "notes_on_the_results": {"notes": ["By their coarse meshes of k-points, the list's energies can be several meV off.", "Spins are parallel out to 5.15 Å, and opposed in 2/3 of the Ni1–Ni1 pairs at 7.20 Å and in 2/3 at 8.85 Å. The spins form alternating (100) layers, 6.2 Å apart.", "This is the lowest state found from 15 collinear starts. The list's distances and energies, per magnetic atom, are from rougher runs with fewer k-points, on the structure relaxed from parallel spins. With the two compared states relaxed and with the full k-points, this state lies 4.1 meV per magnetic atom below parallel spins. The list leaves out further states, from +14.6 up. The atoms that count as magnetic here are 1/4 of the Ni."]}}